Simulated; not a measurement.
{"formula": "C10H8N2S2", "space_group": "C222_1", "property": "Bader charges", "method": {"name": "r²SCAN+rVV10, with Bader's analysis of the density", "program": "our DFT code", "known_error": "In our tests on over 100 crystals, our DFT code's and VASP's mean charges of an element differed by 0.01 e in the median, and by about 0.3 e at most, in perchlorates, where our DFT code's match a calculation with all the electrons."}, "notes": ["Sites are numbered by element in the order of the structure's list, and are given only where an element's atoms differ by 0.05 e or more.", "A Bader charge is not an oxidation state: in a salt it's usually smaller, and in an alloy it also counts how the atoms share the space.", "Our own script averages the atoms' charges, and gives any maximum of the density on a bond between two like atoms of a non-metal or metalloid to those atoms.", "The remaining notes are on the crystal's structure and ground state.", "In a crystal of molecules, the gap in r²SCAN+rVV10 was typically 35 to 45% narrower than by G₀W₀ in our tests."], "structure": {"cell": {"a": 6.485, "b": 8.425, "c": 17.229}, "sites": [["C", "8c", 0.004, 0.0121, 0.1277], ["C", "8c", 0.0307, 0.1279, 0.4282], ["C", "8c", 0.1205, 0.3999, 0.9189], ["C", "8c", 0.1378, 0.4825, 0.1372], ["C", "8c", 0.1653, 0.0616, 0.6614], ["H", "8c", 0.031, 0.3621, 0.5611], ["H", "8c", 0.0012, 0.4279, 0.1619], ["H", "8c", 0.0989, 0.1863, 0.0438], ["H", "8c", 0.1596, 0.0197, 0.856], ["N", "8c", 0.2184, 0.1734, 0.4512], ["S", "8c", 0.1501, 0.2124, 0.7331]], "relaxed_in": "r²SCAN+rVV10", "starting_structure": "a measured one from the Crystallography Open Database"}, "values": {"mean_charges_e": {"C": 0.18, "H": 0.08, "N": -1.29, "S": 0.07}, "charges_of_unlike_sites_e": {"C1": -0.01, "C2": 0.55, "C3": 0.57, "C4": -0.02, "C5": -0.2}, "mean_basin_volumes_Å3": {"C": 10.2, "H": 6.2, "N": 16.1, "S": 24.8}}, "ground_state": {"method": "r²SCAN+rVV10", "program": "our DFT code", "energy_above_hull_meV_per_atom": 246, "magnetic_order": "none"}, "run_times": {"this_property": ["Our DFT code, r²SCAN+rVV10 single point with Bader charges (44 atoms, 96 k-points): 20 s on 16 vCPUs (AMD EPYC)."]}}